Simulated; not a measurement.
{"formula": "Tb4PtGa12", "space_group": "Im-3m", "property": "electron–phonon coupling and superconductivity", "method": {"name": "Harmonic phonons and their coupling to the electrons by linear response in r²SCAN, without spin–orbit coupling, and then the isotropic Eliashberg equations, with an assumed μ* of 0.13, the conventional value (arXiv:cond-mat/9604124), which we take at the phonons' root mean square energy", "program": "our DFT code", "known_error": "In our tests on 39 superconductors it gave 0.3 to 5.5 times the measured transition temperature, and typically 1.3 times, on 20 its λ was typically 1.5 times the value inferred from experiment, and a few metals that hardly superconduct, or don't, got transitions of up to 12 K, but no crystal in those tests has 4f moments."}, "notes": ["The mesh of phonons stands for a supercell 15 Å wide. The electrons' smearing of 0.4 eV, with which the phonons were calculated, can hide a weak charge-density wave. For the sums over the Fermi surface, the phonons and their coupling were interpolated onto a much denser mesh.", "The 4f moments of Tb, which would break the pairs and could remove any transition, are left out. Spin–orbit coupling is left out, which may matter with Pt.", "A transition temperature of zero means that none was found down to 0.1 K.", "The remaining notes are on the crystal's structure and ground state.", "Tb is calculated as trivalent, with its 4f electrons held in the core, so their moment and levels are left out. Its PAW file is pslibrary's, regenerated with an added f projector that was set by agreement with VASP.", "The ground state's values with spin–orbit coupling are our DFT code's without it, plus the changes that VASP finds in r²SCAN, since our DFT code can't add it with our PAW files that hold 4f electrons in the core."], "structure": {"cell": {"a": 8.57}, "sites": [["Tb", "8c", 0.25, 0.25, 0.25], ["Pt", "2a", 0, 0, 0], ["Ga", "12d", 0.25, 0, 0.5], ["Ga", "12e", 0.2979, 0, 0]], "relaxed_in": "r²SCAN", "starting_structure": "a calculated one from the Materials Project"}, "values": {"electron_phonon_coupling_lambda": 0.29, "lambda_by_the_element_that_moves": {"Tb": 0.09, "Pt": 0.02, "Ga": 0.19}, "three_lowest_branches_share_of_lambda_percent": 14, "most_strongly_coupled_share_of_the_zone_that_gives_half_of_lambda_percent": 45, "superconducting_temperature_without_4f_moments_K": 0.0, "superconducting_temperature_at_other_mu_star_without_4f_moments_K": {"0.10": 0, "0.16": 0}, "superconducting_temperature_anisotropic_without_4f_moments_K": 0.0, "sommerfeld_coefficient_with_phonon_enhancement_mJ_per_K2_per_mol_of_formula_units": 10, "states_of_both_spins_at_fermi_level_per_eV_per_atom": 0.2, "plasma_energy_eV": 3.5, "root_mean_square_fermi_speed_1e6_m_per_s": 0.67, "coupling_weighted_logarithmic_mean_phonon_energy_meV": 13, "coupling_weighted_root_mean_square_phonon_energy_meV": 16, "lambda_times_mean_square_phonon_energy_meV2": 74, "phonon_energy_below_which_half_of_lambda_lies_meV": 14, "highest_phonon_energy_meV": 26}, "ground_state": {"method": "r²SCAN", "program": "our DFT code", "energy_above_hull_meV_per_atom": 0, "magnetic_order_without_4f_moments": "none"}, "notes_on_the_results": {"notes": ["With an eighth of the points on the mesh for the Fermi surface, λ comes out within 1%. The full mesh's density of states is within 3% of the converged one. The phonons' own mesh wasn't refined."]}, "run_times": {"this_property": ["Our DFT code, r²SCAN single point, 2 runs (17 atoms): 9 s (3×3×3 k-mesh) and 22 s (7×7×7 k-mesh) on 4 vCPUs (AMD EPYC).", "Our DFT code, r²SCAN relaxation (17 atoms, 5×5×5 k-mesh, 2 steps): 9 s on 16 vCPUs (AMD EPYC).", "Our DFT code, r²SCAN DFPT electron–phonon coupling with its ground state, Boltzmann resistivity and Eliashberg equations (17 atoms, 4×4×4 k-mesh, 2×2×2 q-mesh, 12×12×12 fine k- and q-mesh): 51 min on 60 vCPUs (Intel Xeon).", "Together these used 51 vCPU-hours."]}}